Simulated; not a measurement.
{"formula": "KTl2VS4", "space_group": "Pmn2_1", "property": "orbital make-up of the electronic states", "method": {"name": "r²SCAN+rVV10, with Löwdin's projections of the states", "program": "our DFT code", "known_error": "In our tests on 61 crystals, our DFT code and VASP agreed within 0.05 eV on a centre and 1 point on a share nine times in ten, but another choice of orbitals often changes a share by 10 to 60% of itself, and typically moves a centre by 0.1 eV, or by 0.3 for an early metal's d and 0.7 for a metal's p."}, "notes": ["Our DFT code projects the states on free atoms' orbitals, made orthogonal by Löwdin's method, and our own script averages over energy, so counts and shares are approximate.", "A shell's centre is the mean energy of the middle 80% of its filled states, over all its element's atoms, and its marks are the means around their 10% and 90% points. Its count includes its share of the bonds, so a formally empty shell has one too.", "Energies are from the valence-band top, and states are counted down to −17 eV. A shell may have gaps between its marks, so its centre is a mean and needn't be a level. Weight in a distant band can pull a mark far out, and the centre too.", "The shares of the highest filled and the lowest empty state are means over any states that are degenerate with them. Those within 0.3 eV can differ, since a flatter band nearby can outweigh that state.", "The rest of the states lies in shells that aren't named, such as most elements' outer s, or in no orbital, as between the atoms. Most metals' empty p shells aren't projected on, so their neighbours' counts and shares take in part of that weight.", "These states are calculated without spin–orbit coupling, which would split Tl 6p.", "The remaining notes are on the crystal's structure and ground state.", "The gap in r²SCAN+rVV10 is typically 20 to 30% too narrow, by our tests."], "structure": {"cell": {"a": 8.516, "b": 9.145, "c": 6.136}, "sites": [["K", "2a", 0, 0.1008, 0], ["Tl", "4b", 0.1983, 0.3428, 0.4775], ["V", "2a", 0, 0.7873, 0.5868], ["S", "2a", 0, 0.0129, 0.499], ["S", "2a", 0, 0.7719, 0.9391], ["S", "4b", 0.2144, 0.6775, 0.4878]], "relaxed_in": "r²SCAN+rVV10", "starting_structure": "a calculated one from the Alexandria database"}, "values": {"filled_shells": {"K 3p": {"electrons_per_atom": 6.0, "centre_eV": -13.3, "lower_mark_eV": -13.4, "upper_mark_eV": -12.8}, "Tl 6s": {"electrons_per_atom": 1.8, "centre_eV": -4.39, "lower_mark_eV": -6.2, "upper_mark_eV": -0.8}, "Tl 6p": {"electrons_per_atom": 1.0, "centre_eV": null, "lower_mark_eV": null, "upper_mark_eV": -1.3}, "V 3d": {"electrons_per_atom": 3.7, "centre_eV": -2.56, "lower_mark_eV": null, "upper_mark_eV": -1.3}, "S 3p": {"electrons_per_atom": 4.6, "centre_eV": -2.19, "lower_mark_eV": -3.8, "upper_mark_eV": -0.8}}, "shares_within_0.3_eV_of_the_valence_band_top_percent": {"S 3p": 66, "Tl 6s": 21, "V 3d": 9, "Tl 6p": 2, "the rest": 2}, "shares_within_0.3_eV_of_the_conduction_band_bottom_percent": {"V 3d": 65, "S 3p": 18, "Tl 6p": 11, "the rest": 5}, "shares_of_the_highest_filled_state_percent": {"S 3p": 68, "Tl 6s": 24, "V 3d": 5, "Tl 6p": 1, "the rest": 2}, "shares_of_the_lowest_empty_state_percent": {"V 3d": 67, "Tl 6p": 17, "S 3p": 13, "the rest": 4}}, "ground_state": {"method": "r²SCAN+rVV10", "program": "our DFT code", "energy_above_hull_meV_per_atom": 79, "magnetic_order": "none"}, "notes_on_the_results": {"notes": ["Part of Tl 6p lies far down, among the s bands, which pull its lower mark down to −12.4 eV, and can pull its centre too, which comes out at −4.27 eV, so neither is given as a value.", "Part of V 3d lies far down, among the s bands, which pull its lower mark down to −5.8 eV, so that isn't given as a value.", "The highest energy at which K 3p holds most of the states is −13.23 eV, and the next band begins 0.35 eV above that."]}, "run_times": {"this_property": ["Our DFT code, r²SCAN+rVV10 single point with density of states (16 atoms, 36 k-points, 378-point k-mesh for the density of states): 1.8 min on 16 vCPUs (Intel Xeon)."]}}